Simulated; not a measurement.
{"formula": "As2Te3", "space_group": "C2/m", "property": "point defect", "of": {"defect": "Ge on As's site", "site": ["As", "4i", 0.295, 0, 0.8586]}, "method": {"name": "DD-RSH-CAM supercell at one k-point, with the atoms relaxed from where r²SCAN+rVV10 left them after a search in PBEsol, and corrected for its size, with r²SCAN+rVV10's changes of energy in a larger supercell of 100 atoms", "program": "VASP 6.6.1, with our DFT code for the band gap and the permittivities, and pydefect 0.10.1 for the correction", "known_error": "Seventeen donors' levels were 0.19 eV from measured ones on average, but the six deeper than 0.1 eV were 0.4 off and the worst 1.7; those tests had no larger supercell and no relaxation in the hybrid."}, "notes": ["Only the nearest neighbours are listed, so longer bonds may be left out. An element's sites are numbered in the order in which the structure lists them.", "The remaining notes are on the crystal's structure and ground state.", "Without spin–orbit coupling, a narrow gap in r²SCAN+rVV10 of a compound of Sb, Te, Hg or Tl can be too wide as well as too narrow.", "With spin–orbit coupling a gap in r²SCAN+rVV10 is usually too narrow, so it needn't be nearer the real one than the gap without."], "caution": "Some of these results are doubtful; see the notes after them.", "values": {"host_band_gap_eV": 0.63, "stable_charges": [0, -1], "further_charges_may_be_stable": true, "transition_levels": [{"charges": "0/-1", "above_valence_band_eV": null, "below_conduction_band_eV": null}]}, "structure": {"cell": {"a": 14.624, "b": 4.022, "c": 9.994, "beta": 94.77}, "sites": [["As", "4i", 0.1179, 0, 0.4386], ["As", "4i", 0.295, 0, 0.8586], ["Te", "4i", 0.1284, 0, 0.9681], ["Te", "4i", 0.2787, 0, 0.336], ["Te", "4i", 0.465, 0, 0.712]], "relaxed_in": "r²SCAN+rVV10", "starting_structure": "a measured one from the Crystallography Open Database"}, "ground_state": {"method": "r²SCAN+rVV10", "program": "our DFT code", "energy_above_hull_meV_per_atom": 0, "magnetic_order": "none"}, "notes_on_the_results": {"notes": ["Charges from +1 to −1 were calculated, in a supercell of 50 atoms whose images lie 10.0 Å apart. There, at one mean-value k-point, away from Γ, VASP relaxed 26 defect structures with PBEsol, and then, with r²SCAN+rVV10, the best at each charge that the defect held. A relaxation stops, often at its first step in the second functional, once it is predicted to gain under 4 meV more in the first or 8 meV in the second, and that gain is counted. One that runs out of steps may have up to 50 meV left. The size correction (after Kumagai and Oba) uses a static permittivity of 21 to 137 by axis. Each of two sites of As had its own search through the charges. The numbers here are for the site As2, on which the defect costs least in r²SCAN+rVV10, to within 0.05 eV, at a charge of 0.", "VASP then relaxed the perfect cell and three of the defect's structures in DD-RSH-CAM, on the same lattice but without dispersion forces. The perfect cell's atoms moved by up to 0.04 Å, which gained 0.07 eV, and the defect's structures were given the same moves beforehand. The valence-band top is the perfect cell's highest level, moved by r²SCAN's step from its k-point to the true top, and the gap of 0.6 eV is DD-RSH-CAM's by our DFT code. These values leave out spin–orbit coupling, which narrows the ground state's gap by 0.14 eV. DD-RSH-CAM's share of exact exchange falls from 100% at short range to 3% at long range, which is the inverse of the crystal's electronic permittivity, and is half way between at 0.4 Å.", "A carrier is widely spread in the hybrid. In so small a cell its exchange with itself and the size correction then make its level too deep, so that isn't settled. In our tests such acceptors came out 0.15 to 0.35 eV deeper than measured.", "With r²SCAN+rVV10, VASP also relaxed the states that are stable or nearly so in a larger supercell, of 100 atoms whose images lie 14.6 Å apart, and corrected them likewise. That changed their energies by +0.06 eV at 0 and +0.06 eV at −1. DD-RSH-CAM wasn't run in that cell, and its energies at those charges are given the same changes.", "As the Fermi level rises through the gap, the defect's charge goes from 0 to −1. (0/−1) isn't settled, and came out 0.16 eV above the valence-band top and 0.47 eV below the conduction-band bottom. No positive state was found to be stable in the gap.", "Counting from the valence-band top, the study from r²SCAN+rVV10's energies, in HSE06's gap of 0.8 eV, has (0/−1) at 0.09 eV. That puts (0/−1) 0.67 eV below HSE06's conduction-band bottom.", "At a charge of −1, it has 6 Te at 2.81 to 2.95 Å, where As had 6 Te at 2.74 to 2.96 Å. At a charge of 0, with one unpaired electron and 53% of the atoms' spin on one Ge and five Te, it has 6 Te at 2.76 to 2.96 Å, where As had 6 Te at 2.74 to 2.96 Å.", "The defect's own relaxation in DD-RSH-CAM gained 0.02 eV at 0 and 0.02 eV at −1. At a charge of 0 a carrier has a wide orbital, which in so small a cell gains up to 0.06 eV too much by exchange with itself, so it may be bound that much less.", "The following capture's numbers are only for information, and aren't settled, since its level isn't. At a charge of 0 the defect can capture an electron from the conduction-band bottom, which frees 0.47 eV. The atoms then move, by 1.8 amu^½ Å in mass-weighted distance, and give 0.09 eV to phonons, so the emission peaks at 0.38 eV. Of that relaxation, 0.04 eV is the correction for the cell's size, mostly for the ions' polarisation beyond it. The motion and its forces are only those within the cell. They relax too little within the cell for the phonons' energy to be told from noise, but by a classical estimate the band is 0.16 eV wide at half its height at 300 K. As it came, that energy is 15 meV, for a Huang–Rhys factor of 5.7, which is only for information. The two states' parabolas cross 0.41 eV up, which is the classical barrier to capture without light. Any error in DD-RSH-CAM's gap passes into these energies.", "The levels on the other site are only for information, and are from r²SCAN+rVV10's energies in the first supercell, counted from HSE06's valence-band top. On As1 it costs 0.06 eV less in mid-gap, and has (0/−1) shallow, under 0.01 eV from the valence-band top by a hydrogen-like model.", "These further numbers aren't settled. A state at a charge of +1 isn't counted, since a carrier is held only weakly or loosely, and a distortion that wasn't calculated might trap it. If it is counted, then by DD-RSH-CAM's own states, at +1, 0 and −1, (+1/−1) lies 0.18 eV above the valence-band top. The energy of so spread a hole depends on the cell. At its one k-point, the perfect crystal's highest filled level lies 0.13 eV below the valence-band top, and the hole gains up to 0.06 eV by exchange with itself."]}, "run_times": {"this_property": ["Our DFT code, r²SCAN DFPT permittivity and Born charges with their ground state (10 atoms, 120 k-points, 1,120-point k-mesh for the density and further k-points of its own for the field's response): 10 s on one H100 GPU.", "Our DFT code, RPA@r²SCAN dielectric matrix at one q-point with its ground state (10 atoms, 3 k-points, 1,222 empty bands, 150 eV screening cutoff): 33 s on 16 vCPUs (AMD EPYC).", "Our DFT code, DD-RSH-CAM single point (10 atoms, 60 k-points): 5.1 min on 16 vCPUs (AMD EPYC).", "Our DFT code, DD-RSH-CAM's screened stand-in single point with band energies (10 atoms, 60 k-points, bands at 12 k-points): 3.2 min on 16 vCPUs (AMD EPYC).", "Our DFT code, r²SCAN single point, 2 runs (10 atoms): 6 s (40 k-points) and 16 s (120 k-points) on 4 vCPUs.", "Our DFT code, r²SCAN single point with band energies, 2 runs (10 atoms, 96 k-points): 3 s (bands at 26 k-points) and 3 s (bands at 141 k-points) on one H100 GPU.", "Our DFT code, r²SCAN single point with band energies, 2 runs (10 atoms, 96 k-points): 7 s (bands at 86 k-points) and 7 s (bands at 70 k-points) on 16 vCPUs (AMD EPYC).", "Our DFT code, r²SCAN single point with band energies (10 atoms, 81 k-points, bands at 4 k-points): 10 s on 4 vCPUs (Intel Xeon 6975P-C).", "Our DFT code, HSE06 single point with band energies (10 atoms, 60 k-points, bands at 12 k-points): 4.5 min on 16 vCPUs (AMD EPYC).", "Our DFT code, r²SCAN DFPT Γ-point phonons, permittivity and Born charges with their ground state (10 atoms, 120 k-points, 1,120-point k-mesh for the density and further k-points of its own for the field's response): 12 s on one H100 GPU.", "pydefect, finite-size charge corrections, 30 runs: 2 to 5 s each on 4 vCPUs, summing to 85 s.", "Its runs, timed or not, include those on the perfect crystal, and the semilocal search for the defect's structures."]}}